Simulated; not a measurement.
{"material": "amorphous Si₆₂Ca₃₈ oxynitride with 43% N", "family": "silicate glasses and oxynitrides", "design": {"base": "Si", "second": "Ca", "second_percent": 38, "third": null, "third_percent": 0, "fourth": null, "fourth_percent": 0, "nitrogen": 43}, "nominal_atomic_percent": {"Ca": 16.29, "N": 24.57, "O": 32.57, "Si": 26.57}, "method": "One cell of this glass, which learned potentials quenched from the melt and DFT then relaxed. One cell's values scatter about the glass's. Springs kept the hot anions from pairing. So fast a quench leaves more disorder than a real glass has, and the composition may really crystallise or unmix. VASP then calculated the cells in r²SCAN+rVV10 at one k-point, without spin. A cell counts as relaxed if no force is over 0.15 eV/Å. A learned potential proposes how the ions follow a strain or a field, and directions in which it slides are pinned. That can leave one cell's modulus a fifth too high. The moduli are Voigt's averages, an upper bound. Neighbours are counted within 1.32 times the cation's usual distance to its three nearest anions, and their means are over the cations. The mean bond length averages each kind of bond's median. The formation energy is from the elements' crystals and molecules, whose runs had their own cutoff and k-meshes, with no correction. The electrons' responses are plain r²SCAN's. The spectrum is of independent electrons on a finer mesh, with the empty bands raised by HSE06's shift. Tauc's line is fitted where α is 30,000 to 200,000 per cm, and no gap is given where it ends well below the cells' lowest transitions. The index is at 633 nm, from ε∞ in a finite field, with that spectrum's dispersion.", "check_against_measurements": {"summary": "Against measurements on dense films and bulk glasses of oxides and oxynitrides, this method's mean error, and its root-mean-square error in a change, were: density 1% low and 5% (45 cases); Young's modulus 18% low and 21% (29 cases); index 1% high and 3% (34 cases); dielectric constant κ 3% low and 37% (76 cases); Tauc gap 13% low and 23% (31 cases, and 1 with no value). Over amorphous materials of all sorts, they were 1% high and 2% for 50 bond lengths, and 1% high and 13% for 53 coordination numbers. No formation energy or thermal conductivity was compared.", "properties": {"density": {"bar": "met", "least_change_taken_as_resolved": "12%"}, "Young's modulus": {"bar": "missed, with an error in a change of 21% (23% among films), against a bar of 11% and 64% for predicting no change", "least_change_taken_as_resolved": "26%"}, "refractive index": {"bar": "missed, with an error in a change of 4.1% among films, against a bar of 3.5% and 19% for predicting no change", "least_change_taken_as_resolved": "7%"}, "dielectric constant κ": {"bar": "missed, with an error in a change of 37% (45% among films), against a bar of 15% and 90% for predicting no change", "least_change_taken_as_resolved": "57%"}, "Tauc gap": {"bar": "missed, with an error in a change of 23%, against a bar of 9% and 39% for predicting no change", "least_change_taken_as_resolved": "26%"}, "mean bond length": {"bar": "missed, with an error in a change of 2.7% among films, against a bar of 2% and 22% for predicting no change", "least_change_taken_as_resolved": "4%"}, "mean coordination number": {"bar": "missed, with an error in a change of 13% (15% among films), against a bar of 10% and 69% for predicting no change", "least_change_taken_as_resolved": "17%"}}}, "atoms_in_the_cell": {"Ca": 16, "N": 24, "O": 32, "Si": 26}, "density_g_per_cm3": 2.942, "youngs_modulus_gpa": 118.467, "mean_coordination": 4.929, "mean_bond_length_angstrom": 2.082, "formation_energy_ev_per_atom": -2.325, "static_dielectric_constant": 9.538, "refractive_index": 1.816, "tauc_gap_ev": 5.195, "bulk_modulus_gpa": 75.906, "shear_modulus_gpa": 47.773, "electronic_dielectric_constant": 3.219, "hse06_gap_between_levels_at_gamma_ev": 4.483, "failures": [], "structure_from_the_learned_potential": {"cubic_cell_side_angstrom": 10.806, "positions_angstrom": {"Ca": [[8.922, 10.619, 1.827], [9.18, 4.907, 4.256], [8.027, 9.503, 8.794], [0.104, 6.06, 1.108], [0.853, 5.276, 7.237], [4.971, 2.961, 10.114], [10.021, 8.301, 3.692], [2.304, 8.784, 1.234], [7.584, 2.652, 1.625], [5.775, 8.194, 2.865], [2.648, 5.111, 3.282], [9.463, 1.53, 4.831], [0.014, 0.869, 9.281], [2.51, 1.045, 6.916], [6.585, 1.092, 6.655], [7.682, 5.772, 9.931]], "N": [[7.131, 4.353, 3.283], [1.876, 7.659, 7.591], [3.545, 5.931, 5.892], [3.49, 8.569, 5.348], [5.577, 5.122, 7.657], [0.967, 10.056, 7.878], [1.967, 1.631, 2.685], [5.945, 10.022, 4.523], [8.984, 7.566, 0.076], [5.022, 4.03, 5.159], [2.781, 3.631, 7.191], [0.842, 3.459, 0.773], [4.052, 0.802, 0.525], [7.637, 3.559, 5.997], [2.602, 1.633, 9.125], [3.232, 9.584, 9.472], [4.675, 10.452, 7.153], [6.962, 1.758, 4.144], [4.749, 7.8, 7.804], [4.89, 5.986, 3.103], [6.552, 0.126, 1.742], [3.577, 3.446, 1.494], [0.511, 3.47, 8.747], [7.579, 7.083, 7.798]], "O": [[0.483, 3.964, 3.438], [5.653, 2.662, 7.805], [1.763, 7.277, 3.411], [9.573, 10.109, 10.364], [6.908, 1.872, 10.384], [9.759, 6.041, 6.114], [3.417, 0.389, 4.957], [8.02, 8.627, 2.485], [9.877, 8.287, 7.325], [9.394, 2.427, 10.413], [4.578, 9.076, 1.274], [6.188, 4.351, 0.773], [0.814, 8.206, 10.06], [0.89, 0.938, 5.098], [8.252, 7.99, 5.216], [10.764, 8.839, 1.604], [6.902, 6.567, 1.479], [7.64, 9.989, 6.663], [9.93, 1.901, 2.509], [2.908, 4.27, 9.81], [1.436, 10.748, 0.108], [8.811, 10.307, 4.264], [5.779, 9.887, 9.78], [8.482, 1.133, 8.296], [7.816, 3.757, 8.724], [2.012, 9.836, 3.391], [9.719, 4.996, 10.416], [6.013, 6.748, 5.545], [0.755, 8.708, 5.32], [9.326, 6.417, 2.602], [4.588, 1.361, 3.042], [2.271, 5.774, 1.09]], "Si": [[2.803, 0.393, 10.207], [1.78, 8.925, 8.894], [4.183, 4.407, 6.693], [8.788, 7.233, 6.631], [7.651, 9.567, 5.139], [6.034, 0.624, 3.301], [4.459, 10.012, 5.539], [6.75, 3.826, 7.428], [5.319, 10.386, 0.655], [10.539, 3.642, 10.235], [8.348, 7.318, 1.623], [2.198, 3.207, 8.73], [6.15, 5.202, 2.177], [2.449, 4.248, 0.586], [6.612, 3.387, 4.611], [3.533, 1.84, 1.901], [4.969, 5.734, 4.764], [3.406, 7.456, 6.715], [0.56, 2.708, 2.365], [4.685, 9.444, 8.527], [6.032, 6.739, 7.238], [2.015, 0.581, 4.022], [8.078, 2.233, 9.382], [2.108, 8.504, 4.351], [10.219, 8.722, 0.072], [0.579, 8.746, 6.925]]}}, "structure_relaxed_by_dft": {"cubic_cell_side_angstrom": 10.781, "positions_angstrom": {"Ca": [[8.925, 10.598, 1.835], [9.158, 4.89, 4.234], [8.02, 9.476, 8.775], [0.098, 6.059, 1.117], [0.874, 5.24, 7.158], [4.965, 2.959, 10.078], [9.993, 8.268, 3.684], [2.307, 8.717, 1.228], [7.554, 2.636, 1.614], [5.749, 8.168, 2.863], [2.62, 5.118, 3.289], [9.448, 1.517, 4.857], [0.029, 0.871, 9.286], [2.519, 1.026, 6.908], [6.575, 1.077, 6.639], [7.641, 5.759, 9.933]], "N": [[7.101, 4.34, 3.264], [1.867, 7.639, 7.567], [3.526, 5.905, 5.873], [3.48, 8.542, 5.324], [5.553, 5.095, 7.635], [0.967, 10.038, 7.863], [1.97, 1.65, 2.684], [5.937, 9.992, 4.512], [8.942, 7.56, 0.069], [5.002, 4.007, 5.132], [2.779, 3.589, 7.171], [0.849, 3.462, 0.768], [4.058, 0.82, 0.518], [7.62, 3.556, 5.982], [2.572, 1.619, 9.114], [3.227, 9.554, 9.458], [4.657, 10.429, 7.136], [6.957, 1.746, 4.149], [4.734, 7.778, 7.782], [4.865, 5.979, 3.087], [6.555, 0.147, 1.737], [3.584, 3.462, 1.498], [0.505, 3.485, 8.724], [7.564, 7.046, 7.778]], "O": [[0.491, 3.986, 3.424], [5.651, 2.64, 7.791], [1.734, 7.263, 3.402], [9.552, 10.098, 10.342], [6.887, 1.853, 10.351], [9.763, 6.032, 6.084], [3.412, 0.387, 4.938], [7.982, 8.612, 2.491], [9.842, 8.273, 7.316], [9.376, 2.415, 10.393], [4.571, 9.072, 1.284], [6.176, 4.338, 0.75], [0.805, 8.181, 10.042], [0.889, 0.944, 5.096], [8.24, 7.957, 5.195], [10.724, 8.805, 1.609], [6.86, 6.558, 1.464], [7.619, 9.944, 6.649], [9.91, 1.914, 2.52], [2.909, 4.261, 9.782], [1.441, 10.701, 0.133], [8.802, 10.28, 4.256], [5.775, 9.864, 9.758], [8.474, 1.135, 8.255], [7.801, 3.754, 8.712], [2.001, 9.822, 3.37], [9.669, 4.985, 10.424], [5.995, 6.731, 5.527], [0.744, 8.698, 5.305], [9.283, 6.4, 2.59], [4.59, 1.369, 3.035], [2.266, 5.795, 1.078]], "Si": [[2.801, 0.384, 10.196], [1.775, 8.901, 8.878], [4.169, 4.379, 6.666], [8.77, 7.209, 6.616], [7.634, 9.532, 5.118], [6.03, 0.621, 3.297], [4.453, 9.982, 5.521], [6.738, 3.817, 7.414], [5.325, 10.377, 0.655], [10.508, 3.645, 10.213], [8.307, 7.31, 1.613], [2.188, 3.196, 8.714], [6.115, 5.188, 2.161], [2.456, 4.262, 0.588], [6.597, 3.375, 4.595], [3.536, 1.852, 1.896], [4.956, 5.712, 4.742], [3.393, 7.433, 6.697], [0.568, 2.717, 2.361], [4.673, 9.416, 8.508], [6.013, 6.713, 7.226], [2.012, 0.591, 4.008], [8.063, 2.224, 9.355], [2.094, 8.495, 4.337], [10.188, 8.701, 0.071], [0.571, 8.729, 6.913]]}}, "run_times": ["melt and quench on the learned potential PET-MAD-S 1.6 (with VASP's single points, to correct its pressure), 6 runs (98 atoms): 6,535 to 7,642 s each on 4 vCPUs (AMD EPYC).", "r²SCAN+rVV10 relaxation in VASP, 6 runs (98 atoms): 278 to 332 s each on 16 vCPUs (AMD EPYC).", "r²SCAN response to a field in VASP, 4 runs (98 atoms): 1,429 to 2,884 s each on 16 vCPUs (AMD EPYC).", "r²SCAN+rVV10 force constants in VASP, 4 runs (98 atoms): 440 to 796 s each on 16 vCPUs (AMD EPYC, Intel Xeon).", "r²SCAN+rVV10 elastic constants in VASP, 6 runs (98 atoms): 662 to 1,001 s each on 16 vCPUs (AMD EPYC, Intel Xeon).", "HSE06 levels in VASP, 4 runs (98 atoms): 152 to 191 s each on 16 vCPUs (AMD EPYC, Intel Xeon).", "r²SCAN optical spectrum in VASP, 4 runs (98 atoms): 505 to 841 s each on 16 vCPUs (AMD EPYC)."]}